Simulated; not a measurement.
{"formula": "Sr2IrO4", "space_group": "I4/mmm", "property": "surface energy and work function", "of": {"face": "(1 0 3)", "termination": "half a plane of O, with Sr at 1.26 Å beneath it as cut"}, "method": {"name": "r²SCAN on a slab", "program": "dft", "known_error": "In our r²SCAN tests on four faces of Fe and Ni, work functions were 0.25 to 1.0 eV too low, and Fe's mean surface energy matched measurement; other magnets' are untested."}, "notes": ["The slab was started in the crystal's magnetic order, and no other was tried at the face.", "The surface stress is rough: in our test on one face of a metal, it went from 0.8 to 1.9 N/m with the mesh and the thickness.", "The moments are sizes, for each element's outermost atoms, however deep those lie. Each is within a sphere whose radius is about 0.4 of its atom's shortest bond, so a change in that bond at the face changes the value by that alone.", "The cut leaves half of one plane on each side, and a face that ends in a whole plane can have very different values.", "The cut breaks 26.7 Sr–O (2.42 to 2.77 Å) and 5.9 Ir–O (1.96 to 2.06 Å) bonds per nm², for the two new faces together.", "The slab is bare and stoichiometric. A learned potential (PET-OMat) chose its cut and starting positions, from which r²SCAN relaxed it, with its middle held. A reconstruction may have been missed, and no other thickness was tried.", "The values leave out spin–orbit coupling.", "The remaining notes are on the crystal's structure and ground state.", "A real form can lie above another if it is made at high pressure or temperature. DFT can also misrank two forms, as r²SCAN puts rutile above anatase, and hcp Co above bcc.", "Without a U, r²SCAN can turn an insulating oxide or halide with moments into a metal.", "The magnetic orders were compared without spin–orbit coupling, which is strong on Ir, and can change which is lowest.", "r²SCAN can give a metal moments that are too large, or that the real one lacks, and can choose the wrong order."], "caution": "Some of these results are doubtful; see the notes after them.", "values": {"surface_energy_J_per_m2": 1.41, "work_function_eV": 4.89, "tensile_surface_stress_averaged_over_directions_N_per_m": 0.1, "outer_atoms_move_out_from_slab_middle_A": {"O": {"least": -0.43, "greatest": -0.21}}, "moment_within_spheres_of_topmost_atoms_μB": {"Ir": {"least": 0.26, "greatest": 0.79}}, "their_moment_within_spheres_in_the_crystal_μB": {"Ir": 0.42}}, "structure": {"cell": {"a": 3.911, "c": 12.667}, "sites": [["Sr", "4e", 0, 0, 0.3538], ["Ir", "2a", 0, 0, 0], ["O", "4c", 0, 0.5, 0], ["O", "4e", 0, 0, 0.1626]], "relaxed_in": "r²SCAN", "starting_structure": "a calculated one from the Materials Project", "slab": {"atoms": 56, "thickness_A": 11.5, "surface_cell": {"a": 7.82, "b": 8.85, "gamma": 102.8}}}, "ground_state": {"method": "r²SCAN", "program": "dft", "energy_above_hull_meV_per_atom": 26, "magnetic_order": "ferromagnetic", "kind_of_order_is_decided_in_this_method": false}, "notes_on_the_results": {"notes": ["Relaxed in the learned potential, the crystal itself gains a little by distorting, which may have lowered this surface energy by up to 0.10 J/m².", "The remaining notes are on the crystal's structure and ground state.", "Another structure of this formula, a measured one (COD 1521812) in space group I4_1/acd, lies 19 meV per atom below the crystal.", "The magnetic order is undecided, since the lowest states are too close to rank with confidence.", "Spin–orbit coupling takes the ground state's density of states at the Fermi level from 0.30 to 0.36 per eV per atom.", "Spin–orbit coupling takes the ground state's largest spin moment from 0.42 to 0.14 μB."]}, "run_times": {"this_property": ["The learned potential PET-OMat, screening and relaxations of candidate slabs, 3 runs (at most 96 atoms): from 71 s (1 face) to 3.8 min (13 faces) on 16 vCPUs (Intel Xeon), summing to 6.2 min.", "r²SCAN relaxation in a fixed cell, 6 runs (spin-polarised, cell with vacuum): from 64 s (14 atoms, 100 k-points, 4 steps) to 36 min (42 atoms, 30 k-points, 17 steps) on 16 vCPUs, summing to 1.8 h.", "r²SCAN single point, 10 runs (spin-polarised): from 21 s (14 atoms, 196 k-points, cell with vacuum) to 7.0 min (42 atoms, 56 k-points, cell with vacuum) on 16 vCPUs, summing to 29 min.", "r²SCAN single point (42 atoms, 56 k-points, spin-polarised, cell with vacuum): 17 min on 32 vCPUs (Intel Xeon).", "Together these used 47 vCPU-hours.", "These runs were for 6 cuts of its faces together."]}}